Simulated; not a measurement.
{"formula": "Ba2Ca4N", "space_group": "I4/mmm", "property": "relaxed structure and formation energy", "method": {"name": "r²SCAN", "program": "dft", "known_error": "On alloys and other crystals with few anions or none in our tests, it missed measured formation enthalpies by 0.05 eV per atom and volumes by 1.5% on average. Its competing phases and elements may have used any of our builds. Put on one zero, their energies agreed within 0.13 meV per atom in nine of ten, but about one magnetic run in fifty ended in another state."}, "notes": ["A learned potential took the relaxation's first steps, and DFT finished it. No distortion of lower symmetry was looked for, except any that an order of spins or orbitals brings, so the crystal may be unstable against one.", "The hull is built from a list of measured and predicted phases of these elements, in the same method. Most of those were relaxed by a learned potential and then loosely by DFT, which in a few left the potential's cell as it was.", "The states at the Fermi level are averaged over about 0.1 eV.", "A label such as Ca1 counts that element's sites, in the structure's order.", "The formation energy is relative to bcc Ba, fcc Ca and N₂ molecules.", "Our list of phases has no other structure of this formula, so none was compared."], "caution": "Some of these results are doubtful; see the notes after them.", "structure": {"cell": {"a": 4.992, "c": 23.464}, "sites": [["Ba", "4e", 0, 0, 0.3136], ["Ca", "4c", 0, 0.5, 0], ["Ca", "4e", 0, 0, 0.1006], ["N", "2a", 0, 0, 0]], "relaxed_in": "r²SCAN", "before_relaxation": {"source": "a calculated one from the Alexandria database", "space_group": "I4/mmm", "cell": {"a": 4.995, "c": 22.993}, "sites": [["Ba", "4e", 0, 0, 0.3074], ["Ca", "4c", 0, 0.5, 0], ["Ca", "4e", 0, 0, 0.1037], ["N", "2a", 0, 0, 0]]}}, "values": {"formation_energy_eV_per_atom": -0.323, "energy_above_hull_meV_per_atom": 62, "cohesive_energy_eV_per_atom": 2.78, "band_gap_eV": 0.0, "states_at_fermi_level_per_eV_per_atom": 0.59, "unenhanced_sommerfeld_coefficient_mJ_per_K2_per_mol_of_atoms": 1.38, "density_g_per_cm3": 2.55, "volume_Å3_per_atom": 41.77, "magnetic_order": "antiferromagnetic", "kind_of_order_is_decided_in_this_method": true, "net_moment_μB_per_formula_unit": 0.0, "dimensions_of_bonding": 3, "is_polar": false, "nearest_neighbours_Å": {"Ca–N": 2.36, "Ba–Ca": 4.06}, "neighbours": {"Ba": "4 Ca at 4.06 Å and 8 Ba (4 at 4.62 and 4 at 4.99 Å)", "Ca1": "2 N at 2.50 Å (180° apart)", "Ca2": "1 N at 2.36 Å, 4 Ca at 3.44 Å and 4 Ba at 4.06 Å", "N": "6 Ca (2 at 2.36 and 4 at 2.50 Å) [NCa₆ octahedron]"}, "lowest_mixture_of_other_formulas": [{"formula": "Ca2N", "space_group": "R-3m", "share_of_atoms": 0.429, "formation_energy_eV_per_atom": -0.897, "structure_is_from": "the Materials Project"}, {"formula": "Ba", "share_of_atoms": 0.286}, {"formula": "Ca", "share_of_atoms": 0.286}], "energy_above_that_mixture_meV_per_atom": 62}, "notes_on_the_results": {"notes": ["Only some starts reach its moments, and DFT often gives such a metal moments that the real one lacks, so this one's may not be real."]}, "run_times": {"relaxation_and_ground_state": ["The learned potential PET-MAD, first guess at the structure, which DFT may not use (7 atoms): 14 s on 4 vCPUs (Intel Xeon).", "r²SCAN single point, 9 runs: from 9 s (7 atoms, 100 k-points, light settings) to 51 s (14 atoms, 50 k-points, spin-polarised, light settings) on 4 vCPUs, summing to 4.5 min.", "r²SCAN single point, 4 runs (14 atoms, spin-polarised, light settings): from 11 s (64 k-points) to 37 s (100 k-points) on 16 vCPUs, summing to 91 s.", "r²SCAN relaxation, 8 runs: from 13 s (7 atoms, 392 k-points, 5 steps) to 49 s (7 atoms, 392 k-points, spin-polarised, 4 steps) on 16 vCPUs, summing to 3.2 min.", "r²SCAN relaxation (7 atoms, 128 k-points, 6 steps): 26 s on 4 vCPUs (Intel Xeon).", "r²SCAN single point with band energies (14 atoms, 196 k-points, bands at 90 k-points, spin-polarised): 42 s on 16 vCPUs (Intel Xeon).", "Together these used 1.8 vCPU-hours."]}}